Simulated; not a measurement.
{"formula": "ZrSiO4", "space_group": "I4_1/amd", "property": "doping limits", "method": {"name": "r²SCAN supercells of the charged native defects, at one k-point, corrected for their size, and set against HSE06's band edges, with the energies of some that come near setting a limit from a larger supercell of 252 atoms", "program": "VASP 6.6.1, with our DFT code for the band edges and the permittivity, and pydefect 0.10.1 for the correction", "known_error": "Where two crystals' limits differed by 0.75 eV or more, the one with the lower value had reached the higher measured carrier density in 26 of 26 p-type pairs, mostly against three oxides, and 36 of 47 n-type ones, and in wide gaps the limits can be too hopeful by 0.7 eV or more."}, "notes": ["The limits are from vacancies of Zr, Si and O; the vacancy of a whole SiO₄ ion; interstitial Zr, Si and O; the antisites O on Zr, O on Si, Zr on O and Si on O. Net charges are in brackets, with any spin. With its electrons paired, each is taken at its usual charges, or, if it has none, at growing charges of both signs, up to one that is too great for it, and beyond 4 only as far as its ions' full charges lead. Unpaired electrons are tried where one of those states has a level for them. A listed state needn't be the defect's stable one anywhere in the gap, and at a high charge may include carriers that the host traps beside it. No molecular ion was calculated as an interstitial. The supercell has 96 atoms, and its images lie 11.1 Å apart. There, at one mean-value k-point, away from Γ, VASP relaxed 91 defect structures with PBEsol, and then, with r²SCAN, each defect's best at each charge that it held. A relaxation stops, often at its first step in the second functional, once it is predicted to gain under 4 meV more in the first or 8 meV in the second, and that gain is counted. One that runs out of steps may have up to 50 meV left. The size correction (after Kumagai and Oba) uses a static permittivity of 11.9 to 12.6 by axis.", "A limit is the Fermi level at which the first of these native defects costs nothing, and says nothing of whether a dopant dissolves or is shallow.", "Aligned by the mean electrostatic potential, HSE06's valence-band top lies 0.81 eV below r²SCAN's, and its conduction-band bottom 0.40 eV above r²SCAN's, whose gap is 5.23 eV with the supercell's settings. HSE06 can make a gap this wide too narrow, and both limits too hopeful. In our tests the limits were up to 0.7 eV too hopeful in main-group oxides and nitrides, and the gaps fell shortest in salts, while those of titanates and a tantalate were about right. The chemical potentials are bounded by the crystal's competing phases, calculated in our DFT code with r²SCAN at 0 K, and by O₂ at 1000 K and 1 bar, with free energies from CODATA and the NIST-JANAF tables. Any lower form of its own formula is ignored.", "The remaining notes are on the crystal's structure and ground state.", "The gap in r²SCAN is typically 20 to 30% too narrow, by our tests."], "caution": "Some of these results are doubtful; see the notes after them.", "structure": {"origin_choice": 2, "cell": {"a": 6.624, "c": 5.989}, "sites": [["Zr", "4a", 0, 0.75, 0.125], ["Si", "4b", 0, 0.25, 0.375], ["O", "16h", 0, 0.066, 0.1959]], "relaxed_in": "r²SCAN", "starting_structure": "a measured one from the Crystallography Open Database"}, "values": {"host_band_gap_eV": 6.45, "p_type_limit_above_valence_band_eV": 0.93, "n_type_limit_below_conduction_band_eV": 0.28, "growth_for_these_limits": "the best for each doping", "are_only_lower_bounds": true}, "ground_state": {"method": "r²SCAN", "program": "our DFT code", "energy_above_hull_meV_per_atom": 0, "magnetic_order": "none"}, "notes_on_the_results": {"notes": ["With r²SCAN, VASP also relaxed the defects that come within 0.2 eV of setting a limit in a larger supercell, of 252 atoms whose images lie 14.5 Å apart, and corrected them likewise. That changed their energies by −0.20 eV for the SiO₄ vacancy (4+), +0.03 eV for the O vacancy (2+), +0.11 eV for interstitial Si (4+), +0.51 eV for the Si vacancy (4−) and +0.16 eV for the Zr vacancy (4−). The results include those changes, while the structures and the other defects' energies are the first cell's. The first cell alone gave a p-type limit of 0.88 eV and an n-type limit of 0.41 eV. In our tests, doubling the cell once more moved such defects' pinning levels by 0.03 eV on average, either way, and by 0.16 at most.", "p-type limit: 0.93 eV, counted from the valence-band top into the gap. With the Fermi level there, the SiO₄ vacancy (4+) costs nothing. This is in the growth that favours p-type doping most, with chemical potentials, counted from the elements at 0 K, of −9.27 eV for Zr, −6.86 eV for Si and −1.10 eV for O, in equilibrium with O₂ gas at 1000 K and 1 bar and solid SiO₂ from the Materials Project.", "In that growth, with the Fermi level at the valence-band top, the formation energies, in the order in which the donors would pin it, are −3.71 eV for the SiO₄ vacancy (4+), −1.52 eV for the O vacancy (2+), −2.92 eV for interstitial Si (4+), −2.16 eV for Si on O (6+), −0.95 eV for interstitial Zr (4+), −1.20 eV for Zr on O (6+), −0.79 eV for Si on O (5+, spin 1/2), 0.46 eV for Zr on O (5+, spin 1/2), 0.35 eV for the SiO₄ vacancy (3+, spin 1/2), 0.60 eV for Si on O (4+), 1.77 eV for interstitial Zr (3+, spin 1/2), 1.84 eV for interstitial Si (3+, spin 1/2), 3.52 eV for Zr on O (4+), 4.66 eV for Si on O (3+, spin 1/2), 1.94 eV for the O vacancy (+, spin 1/2), 5.85 eV for Zr on O (3+, spin 1/2), 6.43 eV for O on Si (2+), 7.84 eV for Si on O (2+), 9.22 eV for Zr on O (2+), 10.22 eV for O on Zr (2+, spin 1), 7.31 eV for O on Si (+, spin 1/2), 10.92 eV for O on Zr (+, spin 3/2), 12.41 eV for Si on O (+, spin 1/2) and 13.67 eV for Zr on O (+, spin 1/2). Around the SiO₄ vacancy (4+), its 6 nearest Zr (at first 2.99 to 3.63 Å away) move about 0.15 Å outwards, and its 4 nearest Si (at first 3.63 Å away) move about 0.1 Å inwards, counted from where the ion's middle was.", "n-type limit: 0.28 eV, counted from the conduction-band bottom into the gap. With the Fermi level there, the Si vacancy (4−) costs nothing. By HSE06's edges that is too near the edge to tell whether n-type doping is hindered. This is in the growth that favours n-type doping most, with chemical potentials, counted from the elements at 0 K, of −1.96 eV for Zr, 0.00 eV for Si and −4.64 eV for O, in equilibrium with elemental Si and solid ZrSi from the Materials Project.", "In that growth, with the Fermi level at the conduction-band bottom, the formation energies, in the order in which the acceptors would pin it, are −1.13 eV for the Si vacancy (4−), −0.80 eV for the Zr vacancy (4−), 0.97 eV for O on Si (6−), 1.30 eV for O on Zr (6−), 0.44 eV for interstitial O (2−), 3.74 eV for O on Zr (5−, spin 1/2), 3.80 eV for O on Si (5−, spin 1/2), 2.46 eV for the Si vacancy (3−, spin 1/2), 3.68 eV for Si on O (4−), 4.18 eV for O on Si (4−), 3.52 eV for the Zr vacancy (3−, spin 1/2), 3.65 eV for Si on O (3−, spin 1/2), 6.26 eV for O on Zr (4−), 3.76 eV for Si on O (2−), 7.23 eV for O on Si (3−, spin 1/2), 9.02 eV for O on Zr (3−, spin 1/2), 7.11 eV for Zr on O (2−), 3.87 eV for interstitial O (−, spin 1/2), 10.73 eV for O on Si (2−), 5.39 eV for Si on O (−, spin 1/2), 12.90 eV for O on Zr (2−), 7.11 eV for Zr on O (−, spin 1/2), 14.37 eV for O on Si (−, spin 1/2) and 17.62 eV for O on Zr (−, spin 1/2). Where a defect costs more at a greater charge, by these energies it never takes that charge with the Fermi level in the gap. Around the Si vacancy (4−), one Si atom nearby moves 1.8 Å, to lie between two empty sites, and then has 6 O at 1.81 Å.", "O on Zr (4+), O on Zr (3+), O on Si (4+) and O on Si (3+) are left out, since each doesn't hold that charge here, and takes electrons from the valence band or from distant atoms. Zr on O (4−) and Zr on O (3−) are left out, since each doesn't hold that charge here, and gives electrons to the conduction band or to distant atoms. Whether a defect holds a charge was tested only in PBEsol or r²SCAN, so a state that is left out might be held with the Fermi level between r²SCAN's band edge and HSE06's. The n-type limit lies beyond r²SCAN's own band edge, so such a state could pin the Fermi level sooner.", "A self-trapped electron in the perfect crystal, which isn't counted here, costs nothing with the Fermi level 0.57 eV below the conduction-band bottom, so by this method it pins the Fermi level there first."]}, "run_times": {"this_property": ["Our DFT code, r²SCAN single point (12 atoms, 4×4×4 k-mesh): 5 s on 4 vCPUs (AMD EPYC).", "Our DFT code, HSE06 single point with band energies (12 atoms, 45 k-points, bands at 5 k-points): 21 s on 16 vCPUs (AMD EPYC).", "Our DFT code, r²SCAN single point with band energies (12 atoms, 192 k-points, bands at 4 k-points): 8 s on 4 vCPUs (AMD EPYC).", "Our DFT code, r²SCAN DFPT Γ-point phonons, permittivity and Born charges with their ground state (12 atoms, 4×4×4 k-mesh, further k-points of its own for the field's response): 8 s on 16 vCPUs (AMD EPYC).", "pydefect, finite-size charge corrections, 146 runs: 1 to 3 s each on 4 vCPUs, summing to 5.0 min.", "Its runs, timed or not, include those on the perfect crystal, and any on an element, but not those behind its hull of competing phases."]}}